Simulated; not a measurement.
{"material": "amorphous Ti₀.₆La₀.₄O₁.₈ on GaN", "family": "amorphous insulators on GaN and silicon carbide", "design": {"channel": "GaN", "host": "Ti", "guest": "La", "share": 0.4, "nitrogen": 0}, "what": "one cell of amorphous Ti₀.₆La₀.₄O₁.₈", "formula": "La14Ti21O63", "method": "Quenched from the melt with the learned potential PET-MAD, which also gave the vibrations, and relaxed with its cell in r²SCAN (our DFT code). The gap with vibrations is from one snapshot, so its difference from the gap at rest is noisy. A gap is at Γ. It passes over one filled level for every 20 anions, and up to as many empty ones that are spread over fewer than ten atoms. The optical permittivity is from r²SCAN in VASP.", "check_against_measurements": {"summary": "Barriers for holes were compared with 18 photoemission values from three groups, mostly of simple oxides on GaN. A change of insulator within one group's values was 0.63 eV off, against 1.03 eV for predicting no change, but among the metal oxides alone it was hardly better than predicting no change. Barriers for electrons failed the same check (1.6 eV off, no better than no change), and oxynitrides, the interface's own dipole and the other properties are unchecked.", "properties": {"barrier for holes": {"bar": "missed, with an error in a change of 0.63 eV, where 0.5 was allowed and predicting no change gives 1.03", "least_change_taken_as_resolved": "0.65 eV"}}, "failed": {"barrier for electrons": "an error in a change of 1.63 eV, against a bar of 0.50 and 1.60 for predicting no change"}}, "known_limit": "Against 12 measured cases on GaN and SiC, ten of this method's conduction edges were within about 0.8 eV, as often high as low. MgO's was about 3 eV too low, and that of an oxide of Al and Ti 1.5 eV too high. So a change in the barrier for electrons between insulators was no better than predicting none.", "caveats": ["By our own rule, a cell is partly crystallised if its cations' strongest Bragg peak is over half a perfect crystal's. Glassy ones have 0.15 to 0.4 of it, and some lie between.", "The hybrid's gaps of these glasses can miss those of real films by about 2 eV either way. Silica's is 9.9 eV against a measured 8.9 (Afanas'ev and Stesmans, 2000), and MgO's barriers on GaN are 2.3 eV for holes and 0.1 for electrons, against a measured 1.2 and 2.8 (Supardan and colleagues, 2019)."], "quench_ps": 14.4, "partly_crystallised": false, "density_g_cm3": 4.812, "optical_permittivity_zz": 4.435, "gap_ev": {"r2scan": 3.514, "hse06": 4.534, "dielectric_dependent_pbe0": 5.071, "dielectric_dependent_pbe0_with_vibrations": 4.87}, "cations": {"La": {"anions_around": 7.714, "median_bond_angstrom": 2.531}, "Ti": {"anions_around": 5.381, "median_bond_angstrom": 1.922}}, "largest_force_left_ev_angstrom": 0.037, "structure_from_learned_potential": {"lattice_angstrom": [[11.176, 0.0, 0.0], [0.0, 11.176, 0.0], [0.0, 0.0, 11.176]], "sites_fractional": [["O", 0.8073, 0.2565, 0.899], ["O", 0.8891, 0.8639, 0.7415], ["O", 0.3909, 0.7475, 0.232], ["O", 0.6277, 0.0034, 0.5625], ["La", 0.6772, 0.5791, 0.48], ["Ti", 0.6464, 0.9007, 0.9236], ["O", 0.7987, 0.9773, 0.9304], ["La", 0.7186, 0.1866, 0.4604], ["Ti", 0.1576, 0.3977, 0.2079], ["O", 0.193, 0.432, 0.7862], ["O", 0.4558, 0.5715, 0.4205], ["La", 0.1719, 0.912, 0.429], ["O", 0.4074, 0.9023, 0.6938], ["O", 0.1355, 0.6381, 0.7309], ["O", 0.6357, 0.8643, 0.7452], ["La", 0.3989, 0.4746, 0.9079], ["O", 0.7326, 0.7582, 0.9385], ["O", 0.5367, 0.1864, 0.3401], ["La", 0.0341, 0.0434, 0.7173], ["Ti", 0.9005, 0.8207, 0.9203], ["O", 0.2656, 0.8058, 0.0513], ["O", 0.1107, 0.7136, 0.194], ["Ti", 0.4054, 0.9116, 0.0425], ["O", 0.6513, 0.2634, 0.689], ["Ti", 0.529, 0.7302, 0.7063], ["Ti", 0.0908, 0.5512, 0.8675], ["Ti", 0.5079, 0.0222, 0.6845], ["O", 0.2933, 0.0876, 0.3795], ["La", 0.1846, 0.2269, 0.497], ["O", 0.8734, 0.6007, 0.354], ["O", 0.5385, 0.7474, 0.5444], ["O", 0.0681, 0.0597, 0.5157], ["O", 0.3877, 0.6539, 0.7483], ["La", 0.6019, 0.6623, 0.1167], ["Ti", 0.4288, 0.7305, 0.3974], ["Ti", 0.7231, 0.1684, 0.79], ["Ti", 0.76, 0.9205, 0.6547], ["O", 0.5921, 0.5215, 0.9586], ["Ti", 0.0418, 0.6222, 0.3281], ["O", 0.0817, 0.5305, 0.4735], ["O", 0.0648, 0.8839, 0.9234], ["Ti", 0.6381, 0.8764, 0.4223], ["Ti", 0.4881, 0.3164, 0.5994], ["La", 0.7687, 0.5334, 0.8676], ["Ti", 0.4382, 0.058, 0.3211], ["O", 0.4408, 0.4208, 0.7056], ["O", 0.0887, 0.2755, 0.3064], ["O", 0.4675, 0.9129, 0.3978], ["O", 0.3247, 0.0005, 0.9446], ["O", 0.0592, 0.1926, 0.8931], ["O", 0.4423, 0.1548, 0.6203], ["O", 0.3, 0.3074, 0.2064], ["O", 0.0327, 0.7613, 0.4185], ["O", 0.9619, 0.1623, 0.1086], ["O", 0.8006, 0.5876, 0.0912], ["Ti", 0.9321, 0.2611, 0.2523], ["La", 0.9811, 0.7153, 0.6145], ["O", 0.9207, 0.8374, 0.0893], ["O", 0.8607, 0.1354, 0.3154], ["Ti", 0.9441, 0.4324, 0.5003], ["O", 0.6407, 0.6178, 0.7102], ["O", 0.6006, 0.934, 0.076], ["O", 0.6232, 0.7417, 0.3318], ["O", 0.3944, 0.0305, 0.1661], ["O", 0.97, 0.4358, 0.9027], ["O", 0.8471, 0.3483, 0.1298], ["O", 0.1189, 0.969, 0.1899], ["O", 0.7777, 0.8241, 0.5268], ["O", 0.1105, 0.342, 0.0653], ["O", 0.1295, 0.8705, 0.6526], ["O", 0.9496, 0.6674, 0.8705], ["O", 0.0056, 0.4813, 0.2294], ["O", 0.5999, 0.3717, 0.4877], ["O", 0.6587, 0.5003, 0.2616], ["O", 0.291, 0.7333, 0.4773], ["O", 0.3132, 0.267, 0.9284], ["La", 0.2875, 0.5442, 0.588], ["Ti", 0.1909, 0.2729, 0.8272], ["O", 0.3584, 0.3568, 0.4944], ["O", 0.5933, 0.0672, 0.8299], ["O", 0.2272, 0.5421, 0.2676], ["O", 0.0, 0.3101, 0.577], ["La", 0.2172, 0.145, 0.0912], ["O", 0.4054, 0.5526, 0.1091], ["Ti", 0.8233, 0.4981, 0.2171], ["La", 0.2537, 0.8142, 0.813], ["Ti", 0.9484, 0.2895, 0.9882], ["La", 0.8111, 0.0083, 0.1494], ["O", 0.8472, 0.358, 0.3785], ["O", 0.8584, 0.5248, 0.603], ["O", 0.4855, 0.8117, 0.9283], ["O", 0.2018, 0.5926, 0.9768], ["La", 0.4647, 0.3945, 0.3033], ["O", 0.6939, 0.9859, 0.3271], ["O", 0.2034, 0.1753, 0.7021], ["Ti", 0.2813, 0.6527, 0.1476], ["Ti", 0.0942, 0.8474, 0.0959], ["O", 0.8173, 0.0839, 0.6757]]}, "structure_after_r2scan": {"lattice_angstrom": [[10.991, -0.046, -0.098], [-0.046, 11.606, 0.315], [-0.098, 0.315, 10.715]], "sites_fractional": [["O", 0.7874, 0.2675, 0.9014], ["O", 0.8747, 0.8558, 0.7446], ["O", 0.3817, 0.7736, 0.2163], ["O", 0.6142, 0.014, 0.5582], ["La", 0.6844, 0.5853, 0.47], ["Ti", 0.6454, 0.9198, 0.9376], ["O", 0.7809, 0.019, 0.9316], ["La", 0.7071, 0.1948, 0.4606], ["Ti", 0.1597, 0.4135, 0.1792], ["O", 0.2083, 0.4265, 0.802], ["O", 0.4616, 0.5884, 0.4175], ["La", 0.1674, 0.9118, 0.4228], ["O", 0.3739, 0.9439, 0.6804], ["O", 0.144, 0.63, 0.744], ["O", 0.6204, 0.8728, 0.7477], ["La", 0.399, 0.4375, 0.9441], ["O", 0.7279, 0.7711, 0.9295], ["O", 0.5263, 0.2071, 0.3325], ["La", 0.0341, 0.0292, 0.7205], ["Ti", 0.8988, 0.7843, 0.9149], ["O", 0.2554, 0.7659, 0.0197], ["O", 0.1267, 0.7235, 0.2008], ["Ti", 0.3773, 0.893, 0.0744], ["O", 0.6468, 0.2425, 0.6855], ["Ti", 0.5541, 0.7264, 0.7067], ["Ti", 0.0951, 0.5283, 0.8752], ["Ti", 0.4937, 0.0411, 0.6799], ["O", 0.2967, 0.0913, 0.3367], ["La", 0.2163, 0.2145, 0.4983], ["O", 0.8736, 0.593, 0.3515], ["O", 0.5401, 0.7604, 0.5416], ["O", 0.0836, 0.0622, 0.5137], ["O", 0.4078, 0.6647, 0.751], ["La", 0.62, 0.6686, 0.1069], ["Ti", 0.4258, 0.7407, 0.3939], ["Ti", 0.7244, 0.1534, 0.8077], ["Ti", 0.7507, 0.9303, 0.6532], ["O", 0.59, 0.5101, 0.9553], ["Ti", 0.041, 0.6342, 0.3274], ["O", 0.0853, 0.5534, 0.481], ["O", 0.0572, 0.8668, 0.9027], ["Ti", 0.628, 0.8879, 0.4137], ["Ti", 0.4966, 0.3263, 0.6113], ["La", 0.7645, 0.497, 0.8557], ["Ti", 0.4596, 0.0651, 0.3036], ["O", 0.4566, 0.4208, 0.7262], ["O", 0.1051, 0.2821, 0.2936], ["O", 0.4546, 0.9167, 0.392], ["O", 0.2387, 0.9695, 0.0179], ["O", 0.032, 0.1815, 0.882], ["O", 0.4297, 0.1732, 0.606], ["O", 0.3125, 0.3419, 0.1637], ["O", 0.0151, 0.7671, 0.409], ["O", 0.961, 0.1588, 0.1176], ["O", 0.8088, 0.576, 0.0735], ["Ti", 0.9384, 0.2529, 0.2648], ["La", 0.9729, 0.7104, 0.6186], ["O", 0.9272, 0.821, 0.0831], ["O", 0.8648, 0.1296, 0.3353], ["Ti", 0.9633, 0.4348, 0.5062], ["O", 0.6721, 0.624, 0.6971], ["O", 0.6511, 0.8963, 0.1008], ["O", 0.6278, 0.7586, 0.3247], ["O", 0.4294, 0.0343, 0.1424], ["O", 0.9705, 0.4209, 0.8798], ["O", 0.8529, 0.3438, 0.137], ["O", 0.083, 0.9599, 0.1988], ["O", 0.7773, 0.8547, 0.5142], ["O", 0.1007, 0.3283, 0.047], ["O", 0.1141, 0.8562, 0.6393], ["O", 0.9466, 0.6452, 0.8661], ["O", 0.0151, 0.4979, 0.2183], ["O", 0.6043, 0.386, 0.4927], ["O", 0.6663, 0.5062, 0.2604], ["O", 0.2879, 0.7344, 0.4764], ["O", 0.2987, 0.2372, 0.9346], ["La", 0.2911, 0.5429, 0.5976], ["Ti", 0.1751, 0.2646, 0.8309], ["O", 0.3592, 0.375, 0.5028], ["O", 0.5749, 0.069, 0.837], ["O", 0.2396, 0.5337, 0.2729], ["O", 0.0551, 0.3327, 0.585], ["La", 0.2094, 0.1433, 0.1244], ["O", 0.4244, 0.5716, 0.1171], ["Ti", 0.8323, 0.4902, 0.2115], ["La", 0.2586, 0.8083, 0.7983], ["Ti", 0.9446, 0.2754, 0.986], ["La", 0.8396, 0.9891, 0.1695], ["O", 0.8664, 0.352, 0.3863], ["O", 0.8667, 0.507, 0.6105], ["O", 0.4681, 0.8585, 0.9458], ["O", 0.1927, 0.5413, 0.0216], ["La", 0.4604, 0.4154, 0.3036], ["O", 0.6571, 0.0131, 0.314], ["O", 0.2004, 0.1659, 0.7142], ["Ti", 0.2807, 0.6438, 0.1441], ["Ti", 0.1024, 0.8534, 0.0814], ["O", 0.8164, 0.0813, 0.6784]]}, "run_times": ["r²SCAN and HSE06 on the channel's crystal in our DFT code (4 atoms): 11 s on 16 vCPUs (Intel Xeon).", "melt, quench and vibrations of the glass with PET-MAD, 6 runs (98 atoms): 758 to 932 s each on 4 vCPUs (Intel Xeon).", "r²SCAN relaxation of the glass in our DFT code, 6 runs (98 atoms): 260 to 879 s each on 16 vCPUs (AMD EPYC, Intel Xeon).", "levels of the glass in our DFT code, once with HSE06 and twice with dielectric-dependent PBE0, 6 runs (98 atoms): 252 to 942 s each on 16 vCPUs (AMD EPYC, Intel Xeon).", "melt and quench of the insulator on the channel with PET-MAD, 10 runs (275 atoms): 605 to 1,850 s each on 16 vCPUs (AMD EPYC, Intel Xeon).", "r²SCAN relaxation of the stack in our DFT code, 10 runs (365 atoms): 373 to 986 s each on 16 vCPUs (AMD EPYC, Intel Xeon)."]}